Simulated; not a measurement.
{"formula": "NpSnBr6", "space_group": "C2/m", "property": "magnetic ground state among collinear orders", "method": {"name": "r²SCAN+rVV10", "program": "dft", "known_error": "On compounds of Ce, Yb and the actinides in our tests, it told rightly whether a magnet has a net moment or is an antiferromagnet in 29 of 41, and gave moments to 30 of 43 that have no magnetic order."}, "notes": ["The moments are spins alone, and a site's is that within a sphere whose radius is about 0.4 of its atom's shortest bond.", "The values with spin–orbit coupling rest on a further run, with no atom moved and the spins started along c. All the others leave it out. A small change in an actinide's spin doesn't show that the coupling matters little.", "A partly filled 5f shell has several states in r²SCAN, and a calculation can end in one that is up to 0.1 eV per atom above the lowest, with another gap and another ranking of the magnetic orders.", "The moments on neptunium are the spins alone, without the orbital moment, which opposes the spin and is usually as large or larger. The real moments on neptunium, and their order, may be quite different, or they may vanish.", "r²SCAN puts the filled 5f levels of neptunium too high and the empty ones too low, so the real gap may be much wider than r²SCAN's, as it was by 1.5 to 2 eV in our tests of three dioxides."], "caution": "Some of these results are doubtful; see the notes after them.", "structure": {"cell": {"a": 7.113, "b": 11.553, "c": 7.063, "beta": 106.47}, "sites": [["Np", "2a", 0, 0, 0], ["Sn", "2d", 0, 0.5, 0.5], ["Br", "4i", 0.2549, 0, 0.7709], ["Br", "8j", 0.2283, 0.1659, 0.2441]], "relaxed_in": "r²SCAN+rVV10", "starting_structure": "a calculated one from the Alexandria database"}, "values": {"magnetic_order": "antiferromagnetic", "kind_of_order_is_decided_in_this_method": true, "net_moment_μB_per_formula_unit": 0.0, "site_moments_μB": {"Np": [3.0, -3.0]}, "with_spin_orbit": {"sizes_of_spin_moments_μB": {"Np": 2.84}}, "without_it_on_the_same_k_points": {"sizes_of_spin_moments_μB": {"Np": 3.0}}, "list_of_orders": [{"order": "the ground state's order (spins opposed in half of the Np–Np pairs at 6.78 Å, none at 7.06 Å and all at 7.11 Å)", "energy_meV_per_magnetic_atom": -2.8}, {"order": "spins opposed in all of the Np–Np pairs at 6.78 Å, all at 7.06 Å and none at 7.11 Å", "energy_meV_per_magnetic_atom": -2.7}, {"order": "spins opposed in none of the Np–Np pairs at 6.78 Å, all at 7.06 Å and none at 7.11 Å", "energy_meV_per_magnetic_atom": -2.6}, {"order": "spins opposed in half of the Np–Np pairs at 6.78 Å, all at 7.06 Å and all at 7.11 Å", "energy_meV_per_magnetic_atom": -0.6}, {"order": "parallel spins", "energy_meV_per_magnetic_atom": 0}]}, "ground_state": {"method": "r²SCAN+rVV10", "program": "dft", "energy_above_hull_meV_per_atom": 57}, "notes_on_the_results": {"notes": ["By their coarse meshes of k-points, the list's energies can be several meV off.", "Spins are opposed in half of the Np–Np pairs at 6.78 Å and in none at 7.06 Å. The spins form alternating (110) layers, 5.9 Å apart. With its spins parallel, the net moment is 3.00 μB per formula unit, which counts the spin outside the spheres too.", "This is the lowest state found from 11 collinear starts. The list's distances and energies, per Np, are from rougher runs with fewer k-points, on the structure relaxed from parallel spins. With the full k-points, and relaxed only where that promised a gain, this state lies 2.6 meV per Np below parallel spins. Relaxing this order promised next to no gain, so its structure is the one to which the parallel start relaxed. The list leaves out further states, from 0.0 up."]}}